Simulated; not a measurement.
{"title": "The residual resistivity of Ir (fcc) with Ti on sites of Ir, 2.9 for each 100 of all its sites", "composition, at.%": {"Ir": 97.1, "Ti": 2.9}, "the perfect crystal": "Ir (fcc), Fm-3m (225)", "series": ["The residual resistivity of Ir (fcc) with Ti on sites of Ir", "The residual resistivity of Ir (fcc) with defects, about 3 for each 100 of all the crystal's sites", "The residual resistivity of metals with Ti on sites of the host, about 3 for each 100 of all the crystal's sites"], "method": "The Kubo–Greenwood formula, summed by our own script on the levels and velocities of plane-wave PAW DFT in VASP 6.6.1, in r²SCAN, PBEsol and LDA, all on structures that PBEsol relaxed at 400 eV on 2×2×2 k-points. Each method has one self-consistent run on each cell, on 8 other inequivalent k-points, at 400 eV, with a Gaussian smearing of 0.1 eV and the PBE PAW datasets Ti_pv and Ir. The runs have no spin, and no moments were tried. A periodic cell conducts perfectly by itself, so each one's conductivity, as a mean over directions, was summed with an added scattering rate η of 0.1 to 0.5 eV (a Lorentzian's half width), and fitted to 1/(ρ + aη) + cη. The result is the cells' mean ρ, and the extrapolation is our own. The atoms are at rest, so it leaves out phonons, as well as grain boundaries, surfaces, spin–orbit coupling and localisation beyond the cell.", "structures found by": "Three supercells of different shapes each had 208 Ir sites. In each, 6 random Ir atoms were replaced by Ti. Each cell was shaken and relaxed on the learned potential PET-MAD, and PBEsol then relaxed its atoms and its cell. The disorder is frozen in, and wasn't annealed. We didn't calculate whether the crystal would hold so much, or would hold it in this form, so a real film may instead have other defects, clusters or a second phase.", "our tests": "We compared about 680 of our results with about 3 defects for each 100 sites, in PBEsol, with the dilute limit by another method and program, which they needn't match exactly. In hosts with ample carriers, about 530 defects with no spin gave a median of 0.99 times that limit, with four fifths between 0.78 and 1.22 times, and all between 0.3 and 2.5. Another 70 weak scatterers, whose limit is under 5 µΩ·cm, gave 0.8 to 2.3 times, and 34 that were run with spin 0.2 to 1.9. In semimetals and other hosts with few carriers, 46 gave 0.1 to 3.3 times. That leaves out the cases that we call unresolved and ten whose guests lay in another place, and no larger amount was compared. The functionals share these errors, so their spread is no bound on them.", "lab check": "This method narrowly passed its lab check on crystals. r²SCAN (or PBEsol, for three with moments) was off by a factor of 1.32 on average, where our limit for passing is 1.35, against the measured residual resistivities of 21 crystals with 2 to 26% of vacancies or solutes. It gave 0.6 to 1.3 times the measured value, but 3.5 times for one nitride whose perfect crystal is unstable. It put in the right order all ten pairs that differ only in amount, and whose measured values differ by over 20%. None had interstitials or exchanged atoms, and none was of NiAl, TiN, Ru, Mo, Rh or Ir.", "doubts": ["Spin–orbit coupling, which these values lack, raised the resistivity of a lone defect of their sort by 22% in our other runs."], "results": {"r²SCAN": {"the residual resistivity, in µΩ·cm": 8.8, "the same from each cell alone, µΩ·cm": [8.2, 9.1, 9.1], "the same from η of 0.2 to 0.6 eV, µΩ·cm": 9.5, "the same for the perfect crystal, which should give zero, µΩ·cm": 0.1, "states at the Fermi level, per eV and atom": 0.84, "the perfect crystal's states there": 0.81}, "PBEsol": {"the residual resistivity, in µΩ·cm": 8.2, "the same from each cell alone, µΩ·cm": [7.5, 8.7, 8.5], "the same from η of 0.2 to 0.6 eV, µΩ·cm": 8.9, "the same for the perfect crystal, which should give zero, µΩ·cm": 0.1, "states at the Fermi level, per eV and atom": 0.88, "the perfect crystal's states there": 0.84}, "LDA": {"the residual resistivity, in µΩ·cm": 8.4, "the same from each cell alone, µΩ·cm": [7.7, 8.8, 8.6], "the same from η of 0.2 to 0.6 eV, µΩ·cm": 9.0, "the same for the perfect crystal, which should give zero, µΩ·cm": 0.1, "states at the Fermi level, per eV and atom": 0.87, "the perfect crystal's states there": 0.84}}, "the methods' range, as % of their mean": 7, "the resistivity over the number of defects for each 100 of all the sites, µΩ·cm": {"r²SCAN": 3.1, "PBEsol": 2.8, "LDA": 2.9}, "each element's rough share of the states at the Fermi level within the atoms' spheres, in r²SCAN, %": {"Ir": 98, "Ti": 2}, "the relaxed cells, in PBEsol": {"density, g/cm³": 22.1, "the perfect crystal's density, g/cm³": 22.6, "swelling over the perfect crystal with as many sites, % by volume (unsure by 0.5 points or more)": 0.1, "the largest principal strain of any cell against the perfect crystal, at equal volumes, % (unsure by up to 2 points)": 0.1, "rms move of the atoms from their sites, Å": 0.02, "shortest and typical distance from an atom of the first element to the nearest of the second, Å": {"Ti–Ti": [2.84, 4.5], "Ti–Ir": [2.62, 2.68], "Ir–Ir": [2.66, 2.69]}}, "the first cell": {"vectors, Å": [[3.838, -9.588, 9.59], [3.834, -7.672, -11.508], [13.419, 5.75, 0.002]], "atoms, Å": [["Ti", 15.33, -0.01, -3.84], ["Ti", 11.51, -7.67, 7.67], ["Ti", 3.84, -1.97, -1.95], ["Ti", 11.5, 1.92, 1.93], ["Ti", 3.84, 0.09, 0.0], ["Ti", 3.83, -1.97, 1.95], ["Ir", 17.25, -3.85, -9.58], ["Ir", 17.25, -5.77, -7.68], ["Ir", 17.25, -7.67, -5.76], ["Ir", 15.34, -11.51, -3.84], ["Ir", 17.25, -9.59, -3.83], ["Ir", 19.17, -7.68, -3.83], ["Ir", 15.35, -13.41, -1.93], ["Ir", 17.26, -11.51, -1.92], ["Ir", 19.17, -9.6, -1.91], ["Ir", 11.52, -5.75, -9.59], ["Ir", 13.42, -3.84, -9.59], ["Ir", 15.34, -1.94, -9.59], ["Ir", 9.58, -9.59, -7.68], ["Ir", 11.51, -7.67, -7.66], ["Ir", 13.43, -5.76, -7.68], ["Ir", 15.34, -3.87, -7.7], ["Ir", 9.58, -11.51, -5.76], ["Ir", 11.52, -9.59, -5.74], ["Ir", 13.42, -7.67, -5.76], ["Ir", 15.34, -5.75, -5.76], ["Ir", 17.24, -3.84, -5.74], ["Ir", 9.59, -13.43, -3.83], ["Ir", 11.49, -11.5, -3.83], ["Ir", 13.42, -9.59, -3.84], ["Ir", 15.33, -7.67, -3.84], ["Ir", 17.25, -5.76, -3.84], ["Ir", 9.59, -15.34, -1.92], ["Ir", 11.51, -13.43, -1.92], ["Ir", 13.42, -11.52, -1.92], ["Ir", 15.34, -9.59, -1.92], ["Ir", 17.25, -7.68, -1.91], ["Ir", 15.33, -11.48, 0.02], ["Ir", 17.26, -9.59, 0.01], ["Ir", 19.17, -7.68, 0.02], ["Ir", 5.8, -7.68, -9.61], ["Ir", 7.66, -5.77, -9.58], ["Ir", 9.59, -3.84, -9.59], ["Ir", 5.75, -9.59, -7.68], ["Ir", 7.67, -7.69, -7.69], ["Ir", 9.59, -5.76, -7.68], ["Ir", 11.51, -3.84, -7.68], ["Ir", 13.42, -1.92, -7.67], ["Ir", 15.33, -0.01, -7.66], ["Ir", 5.77, -11.51, -5.74], ["Ir", 7.67, -9.59, -5.77], ["Ir", 9.59, -7.68, -5.76], ["Ir", 11.49, -5.76, -5.74], ["Ir", 13.42, -3.84, -5.76], ["Ir", 15.34, -1.89, -5.72], ["Ir", 7.67, -11.5, -3.84], ["Ir", 9.59, -9.59, -3.84], ["Ir", 11.51, -7.67, -3.83], ["Ir", 13.42, -5.75, -3.84], ["Ir", 15.34, -3.83, -3.84], ["Ir", 7.66, -13.4, -1.92], ["Ir", 9.58, -11.51, -1.92], ["Ir", 11.5, -9.59, -1.91], ["Ir", 13.42, -7.67, -1.92], ["Ir", 15.34, -5.75, -1.92], ["Ir", 17.26, -3.84, -1.92], ["Ir", 7.66, -15.33, 0.0], ["Ir", 9.59, -13.42, 0.0], ["Ir", 11.5, -11.51, 0.0], ["Ir", 13.42, -9.59, 0.0], ["Ir", 15.34, -7.67, 0.0], ["Ir", 17.26, -5.76, 0.0], ["Ir", 13.42, -11.51, 1.92], ["Ir", 15.32, -9.59, 1.91], ["Ir", 17.25, -7.68, 1.92], ["Ir", 3.82, -7.67, -7.66], ["Ir", 5.77, -5.76, -7.69], ["Ir", 7.67, -3.82, -7.66], ["Ir", 5.75, -7.68, -5.76], ["Ir", 7.66, -5.74, -5.74], ["Ir", 9.59, -3.84, -5.76], ["Ir", 11.51, -1.92, -5.75], ["Ir", 13.42, 0.0, -5.74], ["Ir", 5.77, -9.61, -3.84], ["Ir", 7.67, -7.68, -3.84], ["Ir", 9.59, -5.75, -3.84], ["Ir", 11.49, -3.85, -3.83], ["Ir", 13.43, -1.91, -3.84], ["Ir", 5.75, -11.51, -1.92], ["Ir", 7.67, -9.59, -1.92], ["Ir", 9.59, -7.67, -1.92], ["Ir", 11.51, -5.76, -1.92], ["Ir", 13.43, -3.84, -1.92], ["Ir", 15.33, -1.9, -1.92], ["Ir", 7.67, -11.5, 0.01], ["Ir", 9.59, -9.59, 0.0], ["Ir", 11.51, -7.67, 0.0], ["Ir", 13.43, -5.75, 0.0], ["Ir", 15.34, -3.85, 0.01], ["Ir", 7.67, -13.43, 1.93], ["Ir", 9.58, -11.51, 1.93], ["Ir", 11.5, -9.58, 1.92], ["Ir", 13.42, -7.67, 1.92], ["Ir", 15.34, -5.75, 1.92], ["Ir", 17.25, -3.83, 1.92], ["Ir", 13.43, -9.58, 3.84], ["Ir", 15.35, -7.67, 3.82], ["Ir", 17.25, -5.76, 3.82], ["Ir", 3.83, -5.77, -5.76], ["Ir", 5.74, -3.84, -5.75], ["Ir", 7.68, -1.93, -5.78], ["Ir", 3.83, -7.66, -3.83], ["Ir", 5.74, -5.75, -3.84], ["Ir", 7.66, -3.84, -3.83], ["Ir", 9.58, -1.92, -3.83], ["Ir", 11.51, -0.01, -3.83], ["Ir", 13.43, 1.91, -3.83], ["Ir", 5.76, -7.67, -1.92], ["Ir", 7.68, -5.77, -1.92], ["Ir", 9.58, -3.83, -1.91], ["Ir", 11.52, -1.95, -1.93], ["Ir", 13.41, -0.02, -1.92], ["Ir", 5.75, -9.59, 0.0], ["Ir", 7.67, -7.68, 0.0], ["Ir", 9.59, -5.75, 0.0], ["Ir", 11.5, -3.83, 0.0], ["Ir", 13.42, -1.92, 0.0], ["Ir", 15.33, 0.0, -0.01], ["Ir", 5.75, -11.49, 1.91], ["Ir", 7.67, -9.59, 1.92], ["Ir", 9.59, -7.67, 1.92], ["Ir", 11.51, -5.75, 1.92], ["Ir", 13.42, -3.84, 1.92], ["Ir", 15.35, -1.93, 1.91], ["Ir", 7.67, -11.5, 3.85], ["Ir", 9.59, -9.59, 3.85], ["Ir", 11.5, -7.67, 3.85], ["Ir", 13.42, -5.76, 3.84], ["Ir", 15.34, -3.84, 3.84], ["Ir", 13.42, -7.67, 5.77], ["Ir", 15.33, -5.74, 5.77], ["Ir", 17.25, -3.84, 5.74], ["Ir", 15.34, 1.9, -5.74], ["Ir", 3.83, -3.84, -3.84], ["Ir", 5.76, -1.91, -3.83], ["Ir", 7.68, 0.0, -3.85], ["Ir", 3.82, -5.76, -1.94], ["Ir", 5.74, -3.83, -1.91], ["Ir", 7.67, -1.91, -1.93], ["Ir", 9.57, 0.0, -1.91], ["Ir", 11.5, 1.91, -1.91], ["Ir", 13.42, 3.83, -1.93], ["Ir", 3.84, -7.66, -0.01], ["Ir", 5.77, -5.75, 0.01], ["Ir", 7.67, -3.85, 0.0], ["Ir", 9.57, -1.91, 0.0], ["Ir", 11.48, 0.01, 0.03], ["Ir", 13.4, 1.9, 0.01], ["Ir", 5.76, -7.67, 1.92], ["Ir", 7.68, -5.77, 1.91], ["Ir", 9.59, -3.83, 1.92], ["Ir", 11.5, -1.91, 1.92], ["Ir", 13.4, -0.01, 1.92], ["Ir", 5.76, -9.59, 3.84], ["Ir", 7.66, -7.66, 3.82], ["Ir", 9.59, -5.75, 3.84], ["Ir", 11.5, -3.82, 3.82], ["Ir", 13.42, -1.91, 3.84], ["Ir", 15.34, 0.0, 3.84], ["Ir", 5.76, -11.52, 5.77], ["Ir", 7.68, -9.6, 5.77], ["Ir", 9.59, -7.67, 5.77], ["Ir", 11.51, -5.77, 5.77], ["Ir", 13.42, -3.85, 5.76], ["Ir", 15.33, -1.92, 5.75], ["Ir", 13.41, -5.76, 7.68], ["Ir", 15.36, -3.81, 7.66], ["Ir", 1.92, -3.84, -1.92], ["Ir", 5.73, -0.01, -1.91], ["Ir", 3.83, -3.82, -0.01], ["Ir", 5.73, -1.9, 0.0], ["Ir", 7.65, 0.01, 0.0], ["Ir", 9.58, 1.92, 0.0], ["Ir", 11.52, 3.83, 0.01], ["Ir", 3.83, -5.76, 1.92], ["Ir", 5.74, -3.82, 1.91], ["Ir", 7.65, -1.94, 1.94], ["Ir", 9.59, 0.01, 1.92], ["Ir", 3.84, -7.67, 3.83], ["Ir", 5.75, -5.75, 3.84], ["Ir", 7.67, -3.84, 3.84], ["Ir", 9.58, -1.92, 3.84], ["Ir", 11.5, 0.01, 3.83], ["Ir", 5.77, -7.68, 5.76], ["Ir", 7.67, -5.74, 5.74], ["Ir", 9.59, -3.84, 5.76], ["Ir", 11.51, -1.94, 5.77], ["Ir", 5.78, -9.61, 7.69], ["Ir", 7.69, -7.69, 7.68], ["Ir", 9.59, -5.77, 7.67], ["Ir", 1.95, -1.89, 0.01], ["Ir", 5.76, 1.93, 0.01], ["Ir", 1.92, -3.82, 1.91], ["Ir", 5.73, -0.01, 1.9], ["Ir", 3.83, -3.83, 3.82], ["Ir", 3.84, -5.78, 5.77], ["Ir", 3.83, -7.66, 7.68], ["Ir", 0.02, 0.0, 0.0]]}, "run_times": ["relaxations with the learned potential PET-MAD, and not DFT, 4 runs (208 atoms): 23 to 32 s each on 4 vCPUs (AMD EPYC).", "PBEsol relaxation, in VASP, 4 runs (208 atoms): 1,807 to 2,958 s each on 32 vCPUs (AMD EPYC).", "r²SCAN single point with optical matrix elements, in VASP, 6 runs (208 atoms): 3,081 to 7,790 s each on 32 vCPUs (AMD EPYC, Intel Xeon).", "PBEsol single point with optical matrix elements, in VASP, 6 runs (208 atoms): 2,370 to 7,433 s each on 32 vCPUs (AMD EPYC).", "LDA single point with optical matrix elements, in VASP, 6 runs (208 atoms): 1,721 to 5,995 s each on 32 vCPUs (AMD EPYC, Intel Xeon)."]}